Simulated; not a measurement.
{"formula": "VN", "space_group": "Fm-3m", "property": "the elastic constants, and the bulk, shear and Young's moduli", "method": {"name": "small strains, starting from the crystal as relaxed in r²SCAN+D4", "program": "our DFT code", "run_in": "r²SCAN+D4", "as_run": ["Our DFT code strained the relaxed crystal, in r²SCAN+D4."], "in_general": "The cell is strained slightly along each independent direction, its atoms are relaxed, and the elastic constants are read from the stresses, in the ground state's own method and magnetic order. The moduli are Hill's means for a dense polycrystal at 0 K. They say how a perfect crystal gives at first, and nothing of when it yields or breaks. Our DFT code, VASP or ABINIT gives the forces and stresses, and our own scripts fit the constants to them. Outside our DFT code they also relax the atoms, and they correct VASP's stress for its cutoff."}, "notes": ["Our DFT code strained the relaxed crystal, in r²SCAN+D4."], "caution": "Some of these results are doubtful; see the notes after them.", "structure": {"cell": {"a": 4.133}, "sites": [["V", "4a", 0, 0, 0], ["N", "4b", 0.5, 0.5, 0.5]], "relaxed_in": "r²SCAN+D4", "starting_structure": "a measured one from the Crystallography Open Database"}, "values": {"bulk_modulus_in_GPa": null, "shear_modulus_in_GPa": null, "Young's_modulus_in_GPa": null}, "notes_on_the_results": {"notes": ["Stiffness: no reliable result. A strained cell lies 0.6 meV per atom lower than it would if its stress were linear in the strain, so the stresses give no reliable elastic constants. That can happen where a strain lets an open shell's orbitals or spins settle into another state, or where the crystal is near an instability.", "A linear fit to the stresses all the same gives, in GPa, C₁₁ = 480, C₁₂ = 184, C₄₄ = 147 (atoms relaxed under strains of about 2%, averaged over magnetic domains). Hill's mean of those gives a bulk modulus of 283 GPa and a shear modulus of 147 GPa. These numbers may be far off, and don't count as results."]}, "run_times": {"this_calculation": ["Our DFT code, r²SCAN+D4 relaxation in a fixed cell for the elastic constants, 5 runs (4 atoms, 11,250 k-points, spin-polarised, 1 step): 24 s to 2.3 min each on 16 vCPUs (Intel Xeon), summing to 5.8 min.", "dftd4, D4 dispersion coefficients under strain (4 atoms): 1 s on 4 vCPUs (AMD EPYC).", "Together these used 93 vCPU-minutes."]}}